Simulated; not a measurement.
{"formula": "CaNiCuSi", "space_group": "R3m", "property": "optical response and colour of a metal", "method": {"name": "r²SCAN", "program": "dft", "known_error": "In our tests on 21 metals, its reflectance near 633 nm missed the measured one by 4 percentage points in the median, but by 19 to 28 in copper, TiN and AuAl₂, and in an earlier test by 38 in VN."}, "notes": ["The spectrum is that of independent particles, without local fields or spin–orbit coupling. The free electrons' damping isn't calculated, but taken as 0.1 eV. The transitions between bands are smeared by 0.1 eV, and their lifetimes, which would smooth peaks and dips, are left out.", "A reflectance is a flat surface's at normal incidence, and the colour is that of its mirror reflection in daylight. They and ε are means over polarisations. The film is free-standing and has that mean ε, and the sunlight is AM1.5G. The sphere is far smaller than the wavelength, and a value for a range is a mean over photon energy. The dip is the lowest clear local minimum from 390 to 750 nm, and its place is only rough.", "r²SCAN puts the filled d bands of Cu too high, so any transitions from them begin too low, in a true metal by some tenths of an eV.", "The lowest plasmon is taken as the first energy at which ε₁ rises through zero with an ε₂ under 2, or under 5 if that zero is sharp. The strongest peak of energy loss can lie far higher. Over 8 eV ε₁ often grazes zero, so the plasmon can be many eV wide, and another zero could have counted. Its energy hasn't been tested against measurement."], "values": {"unscreened_plasma_energy_of_free_electrons_eV": 5.35, "least_unscreened_plasma_energy_over_polarisations_eV": 1.93, "polarisation_of_plasmon_and_onset": "across c", "lowest_plasmon_eV": 13.58, "interband_onset_eV": null, "reflectance_percent": {"450 nm": 40, "550 nm": 52, "633 nm": 57, "650 nm": 59}, "permittivity_at_633_nm": {"ε1": -4.2, "ε2": 8.5}, "dip_in_reflectance": {"wavelength_nm": 500, "reflectance_percent": 39}, "interband_ε2": {"0.5 eV": 66, "0.75 eV": 25, "1 eV": 11, "1.25 eV": 7.9, "1.5 eV": 11, "2 eV": 8.1, "3 eV": 7.5, "5 eV": 5.1}, "plasmonic_quality_−ε1/ε2_at_633_nm": 0.49, "colour_CIELAB": {"L*": 76, "a*": 5, "b*": 11, "C*": 12}, "sunlight_absorbed_by_an_opaque_piece_percent": 39, "daylight_through_a_10_nm_film_percent": 48, "width_of_hyperbolic_range_eV": 0.51, "absorption_of_a_small_sphere_in_water_um2_per_um3": {"400 to 700 nm": 29, "700 to 1350 nm": 4.1}, "mean_interband_ε2_from_800_to_2500_nm": 19}, "structure": {"cell": {"a": 4.015, "c": 14.891}, "sites": [["Ca", "3a", 0, 0, 0], ["Ni", "3a", 0, 0, 0.1906], ["Cu", "3a", 0, 0, 0.8078], ["Si", "3a", 0, 0, 0.5123]], "relaxed_in": "r²SCAN", "starting_structure": "a calculated one from the Alexandria database"}, "ground_state": {"method": "r²SCAN", "program": "dft", "energy_above_hull_meV_per_atom": 17, "magnetic_order": "none"}, "notes_on_the_results": {"notes": ["The free electrons' plasma energy is 5.35 eV (6.4 across c and 1.9 along c). The plasmon is given for light polarised across c, where the crystal conducts best. That polarisation's ε₁ first rises through zero at 3.59 eV, but with an ε₂ of 4.0 that is too damped to count as a plasmon. With such a loss a zero counts only if its width is under a fifth of its energy, and this one's width is 0.88 eV. The lowest zero that is sharp, or has little loss, is the plasmon at 13.58 eV.", "Up to 8 eV, the mean ε₂ of the transitions between bands has local peaks of 73 at 0.4 eV, 11 at 1.6 eV, 7.3 at 4.6 eV and 6.3 at 6.4 eV. For light polarised across c, the ε₂ of the transitions between bands is already over 1 at 0.3 eV, the lowest energy that is looked at, so no onset is given. A clear window, in which it stays under 1 just above the plasmon, is looked for only where the plasmon lies under 5 eV.", "At 633 nm, by axis, ε is −7.5 + 7.1i across c and 2.4 + 11i along c. Depending on the polarisation, it reflects 65% across c and 41% along c, a contrast of 24 points.", "Between 0.5 and 5 eV, a small sphere of it in water absorbs with its most prominent peak at 3.41 eV, where its cross-section for each volume is 62 μm² per μm³ and ε is −1.7 + 4.3i for the polarisation that absorbs most. By 5 eV that cross-section has risen further, to 78. The sphere's plasmon needs ε₁ near −3.5 and a small ε₂.", "From 0.90 eV to 1.41 eV the crystal is hyperbolic: ε₁ is negative for one polarisation and positive for another, and in both larger in size than ε₂. The loss matters least at 1.20 eV, where ε is −33 + 11i across c and 16 + 6.8i along c. Its lower end is set by the positive ε₁, and just beyond it ε is 7.4 + 7.5i along c. Its upper end is set by the positive ε₁, and just beyond it ε is 18 + 19i along c."]}, "run_times": {"this_property": ["r²SCAN single point with independent-particle optics (4 atoms, 1,024 k-points, 58 bands, k·p interpolation between the k-points): 48 s on 4 vCPUs (AMD EPYC)."]}}